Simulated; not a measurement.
{"series": "Responses to fields and strains: Hf0.5Zr0.5O2 with n Gd on cation sites, n Ga on cation sites and n anion vacancies, in a cell of 32 formula units, stress-free", "what_changes": "the number n", "about": "These values are gathered from the members' own records, and the series may have further members that aren't given here. A pair of members is compared in the methods that have both. The methods disagree on it if two put it in opposite orders, each by more than any stated margin, and it's otherwise too close to tell if one is within that margin. Signs are counted likewise. A percentage is null where the mean size is within the margin. Agreement between methods doesn't show that they're right.", "quantities": [{"quantity": "the polar phase's mean static permittivity", "methods_and_checks": ["DFT, for one domain at 0 K, from structures that the learned potential PET-MAD proposed. Each functional has its own relaxations. Against measurements, the static permittivity of stress-free cells in r²SCAN+rVV10 had errors of −31 to +145% (8 values) in HfO2 and its alloys and −11 to +27% (6 values) in ZrO2 and its alloys."], "members": [{"member": "n = 0 (Hf16Zr16O64)", "r²SCAN+rVV10": 22.9, "r²SCAN": 23.6, "PBEsol": 24.2, "LDA": 22.7, "HSE06": 22.7}, {"member": "n = 1 (Hf15Zr15GdGaO63)", "r²SCAN+rVV10": 24.0, "r²SCAN": 24.6, "PBEsol": 25.2, "LDA": 24.1, "HSE06": 23.6}, {"member": "n = 2 (Hf14Zr14Gd2Ga2O62)", "r²SCAN+rVV10": 24.9, "r²SCAN": 25.5, "PBEsol": 26.0, "LDA": 25.5, "HSE06": 24.6}], "agreement": {"margin": 0.2, "all methods": {"on_each_member's_sign": {"agree": 3, "disagree": 0}, "on_each_pair's_order": {"agree": 3, "disagree": 0}}, "r²SCAN against r²SCAN+rVV10": {"on_each_member's_sign": {"agree": 3, "disagree": 0}, "on_each_pair's_order": {"agree": 3, "disagree": 0}, "mean_difference": 0.633, "mean_absolute_difference_as_percent_of_the_mean_size": 2.6, "mean_absolute_difference_in_changes_between_members_as_percent_of_their_mean_size": 5.0}, "PBEsol against r²SCAN+rVV10": {"on_each_member's_sign": {"agree": 3, "disagree": 0}, "on_each_pair's_order": {"agree": 3, "disagree": 0}, "mean_difference": 1.2, "mean_absolute_difference_as_percent_of_the_mean_size": 5.0, "mean_absolute_difference_in_changes_between_members_as_percent_of_their_mean_size": 10.0}, "LDA against r²SCAN+rVV10": {"on_each_member's_sign": {"agree": 3, "disagree": 0}, "on_each_pair's_order": {"agree": 3, "disagree": 0}, "mean_difference": 0.167, "mean_absolute_difference_as_percent_of_the_mean_size": 1.3, "mean_absolute_difference_in_changes_between_members_as_percent_of_their_mean_size": 40.0}, "HSE06 against r²SCAN+rVV10": {"on_each_member's_sign": {"agree": 3, "disagree": 0}, "on_each_pair's_order": {"agree": 3, "disagree": 0}, "mean_difference": -0.3, "mean_absolute_difference_as_percent_of_the_mean_size": 1.3, "mean_absolute_difference_in_changes_between_members_as_percent_of_their_mean_size": 10.0}}}, {"quantity": "the polar phase's e33, in C/m²", "methods_and_checks": ["DFT, for one domain at 0 K, from structures that the learned potential PET-MAD proposed. Each functional has its own relaxations. Signs are for an axis along the polarisation, as counted from the fluorite structure. This quantity wasn't checked against measurements in HfO2 or ZrO2."], "members": [{"member": "n = 0 (Hf16Zr16O64)", "r²SCAN+rVV10": -1.52, "r²SCAN": -1.37, "PBEsol": -1.44, "LDA": -1.61, "HSE06": -1.35}, {"member": "n = 1 (Hf15Zr15GdGaO63)", "r²SCAN+rVV10": -1.27, "r²SCAN": -1.14, "PBEsol": -1.19, "LDA": -1.29, "HSE06": -1.09}, {"member": "n = 2 (Hf14Zr14Gd2Ga2O62)", "r²SCAN": -1.42, "PBEsol": -1.38, "LDA": -1.48, "HSE06": -1.33}]}, {"quantity": "the polar phase's d33 with its plane clamped, in pm/V", "methods_and_checks": ["DFT, for one domain at 0 K, from structures that the learned potential PET-MAD proposed. Each functional has its own relaxations. Signs are for an axis along the polarisation, as counted from the fluorite structure. This quantity wasn't checked against measurements in HfO2 or ZrO2."], "members": [{"member": "n = 0 (Hf16Zr16O64)", "r²SCAN+rVV10": -3.88, "r²SCAN": -3.48, "PBEsol": -3.82, "LDA": -4.16, "HSE06": -3.32}, {"member": "n = 1 (Hf15Zr15GdGaO63)", "r²SCAN+rVV10": -3.22, "r²SCAN": -2.9, "PBEsol": -3.15, "LDA": -3.26, "HSE06": -2.72}, {"member": "n = 2 (Hf14Zr14Gd2Ga2O62)", "r²SCAN": -3.91, "PBEsol": -3.9, "LDA": -3.96, "HSE06": -3.67}]}, {"quantity": "the tetragonal phase's mean static permittivity", "methods_and_checks": ["DFT, for one domain at 0 K, from structures that the learned potential PET-MAD proposed. Each functional has its own relaxations. Against measurements, the static permittivity of stress-free cells in r²SCAN+rVV10 had errors of −31 to +145% (8 values) in HfO2 and its alloys and −11 to +27% (6 values) in ZrO2 and its alloys."], "members": [{"member": "n = 0 (Hf16Zr16O64)", "r²SCAN+rVV10": 60.2, "r²SCAN": 77.3, "PBEsol": 63.4, "LDA": 46.2, "HSE06": 62.9}, {"member": "n = 1 (Hf15Zr15GdGaO63)", "note": "In r²SCAN+rVV10, r²SCAN, PBEsol and HSE06 the tetragonal cell has distorted with the cell's own period, and only 61 to 76% of the Hf and Zr that could have eight bonds keep them. That can halve its permittivity. The other methods are in a less distorted form.", "r²SCAN+rVV10": 47.0, "r²SCAN": 43.5, "PBEsol": 51.2, "LDA": 41.5, "HSE06": 48.3}, {"member": "n = 2 (Hf14Zr14Gd2Ga2O62)", "r²SCAN+rVV10": 30.5, "r²SCAN": 31.6, "PBEsol": 32.9, "LDA": 30.2, "HSE06": 30.2}], "agreement": {"margin": 0.5, "all methods": {"on_each_member's_sign": {"agree": 3, "disagree": 0}, "on_each_pair's_order": {"agree": 3, "disagree": 0}}, "r²SCAN against r²SCAN+rVV10": {"on_each_member's_sign": {"agree": 3, "disagree": 0}, "on_each_pair's_order": {"agree": 3, "disagree": 0}, "mean_difference": 4.9, "mean_absolute_difference_as_percent_of_the_mean_size": 15.8, "mean_absolute_difference_in_changes_between_members_as_percent_of_their_mean_size": 69.4}, "PBEsol against r²SCAN+rVV10": {"on_each_member's_sign": {"agree": 3, "disagree": 0}, "on_each_pair's_order": {"agree": 3, "disagree": 0}, "mean_difference": 3.27, "mean_absolute_difference_as_percent_of_the_mean_size": 7.1, "mean_absolute_difference_in_changes_between_members_as_percent_of_their_mean_size": 6.1}, "LDA against r²SCAN+rVV10": {"on_each_member's_sign": {"agree": 3, "disagree": 0}, "on_each_pair's_order": {"agree": 3, "disagree": 0}, "mean_difference": -6.6, "mean_absolute_difference_as_percent_of_the_mean_size": 14.4, "mean_absolute_difference_in_changes_between_members_as_percent_of_their_mean_size": 46.1}, "HSE06 against r²SCAN+rVV10": {"on_each_member's_sign": {"agree": 3, "disagree": 0}, "on_each_pair's_order": {"agree": 3, "disagree": 0}, "mean_difference": 1.23, "mean_absolute_difference_as_percent_of_the_mean_size": 3.1, "mean_absolute_difference_in_changes_between_members_as_percent_of_their_mean_size": 10.1}}}, {"quantity": "the monoclinic phase's mean static permittivity", "methods_and_checks": ["DFT, for one domain at 0 K, from structures that the learned potential PET-MAD proposed. Each functional has its own relaxations. Against measurements, the static permittivity of stress-free cells in r²SCAN+rVV10 had errors of −31 to +145% (8 values) in HfO2 and its alloys and −11 to +27% (6 values) in ZrO2 and its alloys."], "members": [{"member": "n = 0 (Hf16Zr16O64)", "r²SCAN+rVV10": 18.5, "r²SCAN": 18.8, "PBEsol": 19.4, "LDA": 18.5, "HSE06": 18.1}, {"member": "n = 1 (Hf15Zr15GdGaO63)", "r²SCAN+rVV10": 18.6, "r²SCAN": 19.0, "PBEsol": 19.5, "LDA": 18.6, "HSE06": 18.2}, {"member": "n = 2 (Hf14Zr14Gd2Ga2O62)", "r²SCAN+rVV10": 19.5, "r²SCAN": 19.4, "PBEsol": 19.8, "LDA": 19.1, "HSE06": 18.4}], "agreement": {"margin": 0.2, "all methods": {"on_each_member's_sign": {"agree": 3, "disagree": 0}, "on_each_pair's_order": {"agree": 1, "disagree": 0, "too_close_to_tell": 2}}, "r²SCAN against r²SCAN+rVV10": {"on_each_member's_sign": {"agree": 3, "disagree": 0}, "on_each_pair's_order": {"agree": 2, "disagree": 0, "too_close_to_tell": 1}, "mean_difference": 0.2, "mean_absolute_difference_as_percent_of_the_mean_size": 1.4, "mean_absolute_difference_in_changes_between_members_as_percent_of_their_mean_size": 50.0}, "PBEsol against r²SCAN+rVV10": {"on_each_member's_sign": {"agree": 3, "disagree": 0}, "on_each_pair's_order": {"agree": 2, "disagree": 0, "too_close_to_tell": 1}, "mean_difference": 0.7, "mean_absolute_difference_as_percent_of_the_mean_size": 3.7, "mean_absolute_difference_in_changes_between_members_as_percent_of_their_mean_size": 60.0}, "LDA against r²SCAN+rVV10": {"on_each_member's_sign": {"agree": 3, "disagree": 0}, "on_each_pair's_order": {"agree": 2, "disagree": 0, "too_close_to_tell": 1}, "mean_difference": -0.133, "mean_absolute_difference_as_percent_of_the_mean_size": 0.7, "mean_absolute_difference_in_changes_between_members_as_percent_of_their_mean_size": 40.0}, "HSE06 against r²SCAN+rVV10": {"on_each_member's_sign": {"agree": 3, "disagree": 0}, "on_each_pair's_order": {"agree": 1, "disagree": 0, "too_close_to_tell": 2}, "mean_difference": -0.633, "mean_absolute_difference_as_percent_of_the_mean_size": 3.4, "mean_absolute_difference_in_changes_between_members_as_percent_of_their_mean_size": 70.0}}}]}